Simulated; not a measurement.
{"formula": "BaPt5", "space_group": "P6/mmm", "property": "surface energy and work function", "of": {"face": "(1 0 -1 1)", "terminations": ["half a plane of Pt, with Pt at 0.54 Å and Pt at 1.07 Å beneath it as cut", "half a plane of Pt, with BaPt2 at 1.07 Å beneath it as cut"]}, "method": {"name": "r²SCAN on a slab", "program": "dft", "known_error": "In our r²SCAN tests, work functions were 0.2 eV too low on average and up to 0.7 (37 faces of 16 crystals), and five elements' mean surface energies within 21% of measurement; compounds' are untested."}, "notes": ["The surface stress is rough: in our test on one face of a metal, it went from 0.8 to 1.9 N/m with the mesh and the thickness.", "The cut leaves half of one plane on each side, and a face that ends in a whole plane can have very different values.", "The cut breaks 26.3 Pt–Pt (2.69 to 3.22 Å) and 23.5 Ba–Pt (3.22 to 3.53 Å) bonds per nm², for the two new faces together.", "The slab's two sides differ, so its energy and stress are their means, and any pair of numbers is in the order of the terminations.", "The slab is bare and stoichiometric. A learned potential (PET-OMat) chose its cut and starting positions, from which r²SCAN relaxed it, with its middle held. A reconstruction may have been missed, and no other thickness was tried.", "The values leave out spin–orbit coupling."], "structure": {"cell": {"a": 5.572, "c": 4.323}, "sites": [["Ba", "1a", 0, 0, 0], ["Pt", "2c", "1/3", "2/3", 0], ["Pt", "3g", 0.5, 0, 0.5]], "relaxed_in": "r²SCAN", "starting_structure": "a calculated one from the Materials Project", "slab": {"atoms": 60, "thickness_A": 16.1, "surface_cell": {"a": 7.05, "b": 10.57, "gamma": 75.5}}}, "values": {"mean_surface_energy_J_per_m2": 1.62, "work_function_eV": [4.83, 3.73], "mean_tensile_surface_stress_averaged_over_directions_N_per_m": 1.7, "outer_atoms_move_out_from_slab_middle_A": [{"Pt": -0.2}, {"Pt": -0.26}]}, "ground_state": {"method": "r²SCAN", "program": "dft", "energy_above_hull_meV_per_atom": 0, "magnetic_order": "none"}, "notes_on_the_results": {"notes": ["Another cut of this face gives 1.62 J/m², as the mean of its two sides.", "Another cut of this face gives 1.63 J/m²."]}, "run_times": {"this_property": ["The learned potential PET-OMat, first guess at the structure, which DFT may not use (6 atoms): 7 s on 4 vCPUs (Intel Xeon).", "The learned potential PET-OMat, screening and relaxations of candidate slabs, 3 runs (at most 112 atoms): from 31 s (1 face) to 3.7 min (12 faces) on 16 vCPUs, summing to 5.2 min.", "r²SCAN relaxation in a fixed cell (18 atoms, 63 k-points, cell with vacuum, 6 steps): 3.9 min on 4 vCPUs (AMD EPYC 7R43).", "r²SCAN relaxation in a fixed cell (36 atoms, 36 k-points, cell with vacuum, 5 steps): 5 s on one H100 GPU.", "r²SCAN relaxation in a fixed cell, 5 runs (cell with vacuum): from 22 s (24 atoms, 49 k-points, 4 steps) to 5.0 min (60 atoms, 24 k-points, 6 steps) on 16 vCPUs (AMD EPYC), summing to 13 min.", "r²SCAN single point, 5 runs: from 10 s (6 atoms, 1,500 k-points) to 95 s (12 atoms, 896 k-points) on 4 vCPUs, summing to 4.2 min.", "r²SCAN single point, 8 runs: from 21 s (24 atoms, 100 k-points, cell with vacuum) to 4.8 min (60 atoms, 48 k-points, cell with vacuum) on 16 vCPUs (AMD EPYC), summing to 15 min.", "Together these used 9.5 vCPU-hours and 5 s of an H100.", "These runs were for 7 cuts of its faces together."]}}